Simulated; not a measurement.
{"formula": "BaAlNbO5", "space_group": "C2/c", "property": "point defect", "of": {"defect": "W on Nb's site"}, "method": {"name": "r²SCAN supercell at one k-point, searched from several starting structures in PBEsol, relaxed in VASP, given its energies by single points in our DFT code, corrected for its size, and set against HSE06's band edges", "program": "VASP 6.6.1 for the supercells' structures, with our DFT code for their energies, our DFT code for the band edges and the permittivity, and pydefect 0.10.1 for the correction", "known_error": "Twenty donors' levels were 0.15 eV from measured ones on average, but the seven deeper than 0.1 eV were 0.4 off and the worst 1.4; formation energies were 0.5 eV off for Schottky and Frenkel pairs, nearly all in halides, and a like calculation of neutral oxygen vacancies was 0.8 eV off. All those tests but the oxygen vacancies' had VASP's energies for the supercells, and not our DFT code's. The cells weren't relaxed again in our DFT code, which would usually change the energies only slightly. A capture's relaxation and emission peak are more sensitive to that."}, "notes": ["Charges from +1 to −1 were calculated, in a supercell of 80 atoms whose images lie 10.6 Å apart. There, at one mean-value k-point, away from Γ, VASP relaxed eleven defect structures with PBEsol, and then, with r²SCAN, the best at each charge that the defect held. A relaxation stops, often at its first step in the second functional, once it is predicted to gain under 4 meV more in the first or 8 meV in the second, and that gain is counted. One that runs out of steps may have up to 50 meV left. The size correction (after Kumagai and Oba) uses a static permittivity of 13 to 146 by axis.", "Where W has a partly filled d or f shell, its levels are less sure, since r²SCAN misplaces such a shell.", "Spin–orbit coupling is left out, though it is strong in the 5d shell of W, so any level or spin that involves that shell is less sure.", "The remaining notes are on the crystal's structure and ground state.", "In a wide-gap oxide of Ti, V, Nb, Ta, Mo or W, the gap in r²SCAN is typically 0 to 15% below the measured edge of absorption, by our tests."], "caution": "Some of these results are doubtful; see the notes after them.", "structure": {"cell": {"a": 7.042, "b": 9.358, "c": 7.524, "beta": 114.39}, "sites": [["Ba", "4e", 0, 0.3321, 0.25], ["Al", "4e", 0, 0.6898, 0.25], ["Nb", "4a", 0, 0, 0], ["O", "4e", 0, 0.0556, 0.25], ["O", "8f", 0.0856, 0.1989, 0.605], ["O", "8f", 0.204, 0.4281, 0.8987]], "relaxed_in": "r²SCAN", "starting_structure": "a guess, made by putting other elements into a known structure and scaling its cell"}, "values": {"host_band_gap_eV": 4.48, "stable_charges": [1, 0, -1], "transition_levels": [{"charges": "+1/0", "above_valence_band_eV": 3.75, "below_conduction_band_eV": 0.73}, {"charges": "0/-1", "above_valence_band_eV": 4.09, "below_conduction_band_eV": 0.39}], "formation_energy_with_fermi_level_at_valence_band_top_eV": {"+1": -2.94, "0": 0.81, "-1": 4.91}, "formation_energy_with_fermi_level_in_mid_gap_eV": -0.7, "growth_for_these_energies": {"favours_the_defect": "most", "chemical_potentials_from_elements_at_0_K_eV": {"W": 0.0, "Nb": -1.99}, "in_equilibrium_with": ["the phases into which the crystal would decompose, in its place", "elemental W", "solid BaNb₂O₆ from the Materials Project", "solid Ba₅Nb₄O₁₅ from the Materials Project", "solid BaWO₄ from the Materials Project"]}, "unpaired_electrons": {"+1": 0, "0": 1, "-1": 2}, "capture_of_a_carrier": {"charge_before": 0, "captures": "hole", "zero_phonon_line_eV": 3.75, "relaxation_energy_eV": 0.82, "mean_phonon_energy_meV": 93, "huang_rhys_factor": null, "classical_barrier_to_nonradiative_capture_eV": null, "emission_peak_if_radiative_eV": 2.93, "emission_width_at_300_K_eV": 0.67}}, "ground_state": {"method": "r²SCAN", "program": "our DFT code", "energy_above_hull_meV_per_atom": 56, "magnetic_order": "none"}, "notes_on_the_results": {"notes": ["Aligned by the mean electrostatic potential, HSE06's valence-band top lies 0.74 eV below r²SCAN's, and its conduction-band bottom 0.32 eV above r²SCAN's, whose gap is 3.41 eV with the supercell's settings. Unless it is said below, a deep level stays put while those edges move, so its depth changes by that edge's shift.", "The formation energies and levels are from single points in our DFT code with r²SCAN, at the same k-point, on the structures that VASP relaxed: the perfect cell's and the defect's at charges of +1, 0 and −1. The elements' energies are our DFT code's too, as the chemical potentials are. The structures, the spins, the orbitals that decide which states count and the relaxation that follows a capture are VASP's. So are r²SCAN's own gap and band edges above, and the energy by which the perfect crystal traps a carrier, which therefore compares only roughly with the energies here.", "At a charge of +1, it has 6 O at 1.87 to 1.95 Å, where Nb had 6 O at 1.95 to 2.02 Å. At a charge of 0, with one unpaired electron and 64% of the atoms' spin on one W, it has 6 O at 1.92 to 1.99 Å, where Nb had 6 O at 1.95 to 2.02 Å. At a charge of −1, with two unpaired electrons and 55% of the atoms' spin on one W, it has 6 O at 1.94 to 2.02 Å, where Nb had 6 O at 1.95 to 2.02 Å.", "These energies put the crystal 56 meV per atom above its competing phases of other formulas, so it is taken as level with them, which narrows the chemical potentials' range or fixes them.", "At a charge of 0 the defect can capture a hole from the valence-band top, which frees 3.75 eV. The atoms then move, by 1.6 amu^½ Å in mass-weighted distance, and give 0.82 eV to phonons, so the emission peaks at 2.93 eV. Of that relaxation, 0.39 eV is the correction for the cell's size, mostly for the ions' polarisation beyond it. The motion and its forces are only those within the cell. By the forces that set off that motion, the phonons' mean energy is 93 meV. That makes the band 0.65 eV wide at half its height in the cold, and 0.67 eV at 300 K. The classical barrier to capture and the Huang–Rhys factor are too sensitive to the small forces that were left on the initial structure to be given. Any error in HSE06's gap passes into these energies. Stiff modes rule the phonons' mean energy, so a Huang–Rhys factor made from it would be a lower bound. This isn't the light of a transition within W's own d or f shells, which wasn't calculated. The hole is taken from its band's edge, though by this method it first traps itself in this crystal, by 0.91 eV, which would lower the zero-phonon line by as much. In our tests in GaN, this method's emission peaks were 0.15 to 0.9 eV too low.", "O₂ is taken as no richer than at 1000 K and 1 bar, and all else is at 0 K. With the Fermi level less than 2.94 eV above the valence-band top its energy is below zero, so it would form until it had pushed the Fermi level back. No growth is in equilibrium with so unstable a crystal. Its own atoms' chemical potentials are on average 0.06 eV higher than those that are used, and one element's may be many times that, which would shift the formation energies, but not the levels.", "By this method, the last electron at a charge of −1 is bound hardly more deeply, if at all, than one that traps itself in the perfect crystal, which gains 0.44 eV with its self-interaction avoided. So it may belong or pass to the host, and that charge may not be stable. Each charge's spin was chosen at a k-point that splits degenerate levels, and in PBEsol unless another came close there, so a higher one may be the true one. Only the nearest neighbours are listed, so longer bonds may be left out. In such a compound of Nb, HSE06's gap may be too wide as well as too narrow, and the levels' depths err with it. The edges' error also passes into the formation energies of charged states, and of those with a shallow or localised carrier."]}, "run_times": {"this_property": ["Our DFT code, r²SCAN single point (16 atoms, 45 k-points): 12 s on 4 vCPUs (Intel Xeon).", "Our DFT code, HSE06 single point with band energies (16 atoms, 24 k-points, bands at 5 k-points): 64 s on 16 vCPUs (Intel Xeon).", "Our DFT code, r²SCAN single point with band energies (16 atoms, 84 k-points, bands at 4 k-points): 24 s on 4 vCPUs (Intel Xeon).", "Our DFT code, r²SCAN DFPT Γ-point phonons, permittivity and Born charges with their ground state (16 atoms, 45 k-points, further k-points of its own for the field's response): 67 s on 16 vCPUs (Intel Xeon).", "Our DFT code, r²SCAN DFPT Γ-point phonons with their ground state (16 atoms, 160 k-points): 63 s on 16 vCPUs (Intel Xeon).", "pydefect, finite-size charge corrections, 13 runs: 2 to 4 s each on 4 vCPUs (AMD EPYC), summing to 37 s.", "Our DFT code, r²SCAN single point, 4 runs (80 atoms, 1 k-point): from 40 s to 2.0 min (spin-polarised, charged cell) on 4 vCPUs (Intel Xeon), summing to 5.3 min.", "Its runs, timed or not, include those on the perfect crystal, and any on an element, but not those behind its hull of competing phases."]}}